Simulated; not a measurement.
{"formula": "Ag2GeTeO6", "space_group": "P-31c", "property": "band gap under pressure", "method": {"name": "r²SCAN, from cells of slightly less and more volume with the shape and atoms relaxed, at 0 K", "program": "dft", "known_error": "In our tests of r²SCAN on nine mostly stiff crystals without moments, the gap's dE/d ln V was on average 1.0 eV from the measured one and its dE/dP 7 meV per GPa, though a soft crystal's error per GPa can be many times that."}, "notes": ["The slopes leave out spin–orbit coupling, which can change them.", "The remaining notes are on the crystal's structure and ground state.", "r²SCAN puts Cu's and Ag's filled d levels too high, so such a compound's gap is typically 0.8 to 1.5 eV too narrow, and can close."], "caution": "Some of these results are doubtful; see the notes after them.", "structure": {"cell": {"a": 5.117, "c": 11.317}, "sites": [["Ag", "4f", "1/3", "2/3", 0.535], ["Ge", "2c", "1/3", "2/3", 0.25], ["Te", "2a", 0, 0, 0.25], ["O", "12i", 0.0539, 0.3393, 0.1545]], "relaxed_in": "r²SCAN", "starting_structure": "a guess, made by putting other elements into another crystal's structure, and relaxing or resizing it with learned potentials"}, "values": {"gap_slope_with_pressure_meV_per_GPa": -1.9, "gap_slope_with_log_volume_eV": 0.22, "least_direct_gap_slope_with_log_volume_eV": 0.22, "hydrostatic_bulk_modulus_GPa": 114}, "ground_state": {"method": "r²SCAN", "program": "dft", "energy_above_hull_meV_per_atom": 0, "band_gap_eV": 0.6, "band_gap_with_spin_orbit_eV": 0.57, "magnetic_order": "none"}, "notes_on_the_results": {"notes": ["With 2% less and more volume (steps of 0.02 in ln V), and the shape and atoms relaxed, the pressure changes by +2.43 and −2.13 GPa, which is a bulk modulus of 114 GPa. Each 1% of volume changes a by 0.22% and c by 0.56%.", "The r²SCAN gap changes by −4 meV when squeezed and by +5 meV when stretched, so dE/d ln V is 0.22 eV and dE/dP is −1.9 meV per GPa.", "The gap stays direct, so the least direct gap has nearly the same slope.", "A slope of under 1 eV in the volume is within the method's error, so even its sign is unsure."]}, "run_times": {"this_property": ["r²SCAN relaxation in a fixed cell, 5 runs (20 atoms, 256 k-points): from 14 s (3 steps) to 17 s (4 steps) on 16 vCPUs (AMD EPYC), summing to 78 s.", "r²SCAN single point with band energies, 3 runs (20 atoms, 108 k-points): from 7 s (bands at 28 k-points) to 8 s (bands at 30 k-points) on 16 vCPUs, summing to 22 s.", "Together these used 27 vCPU-minutes."]}}